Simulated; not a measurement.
{"formula": "Gd2(C3H2O6)3·6H2O", "space_group": "R32", "property": "piezoelectric response", "method": {"name": "r²SCAN+rVV10, from the Berry phases and stresses of strained cells, the Born charges and the vibrations at Γ, at 0 K, with those charges from Berry phases, and with the electronic permittivity in HSE06, in its magnetic order", "program": "dft", "known_error": "In our tests of r²SCAN on three crystals like wurtzite, d₃₃ was 2 to 20% from the measured one, and a soft crystal's coefficients, or those whose electrons' and atoms' parts largely cancel, can be much further off; none of those tests was on a magnet."}, "notes": ["Perturbation theory here doesn't take r²SCAN with spin, so the electronic permittivity, on which k² and g rest in part, is HSE06's. In our tests HSE06's electronic permittivity was 5% below the measured one in MnO, and 7 to 25% below PBEsol+U's in four oxides. The H nuclei's zero-point motion is left out, and can change the response greatly where a hydrogen bond is short or a group of atoms turns easily.", "The coefficients are the independent ones of one domain, in Voigt's notation, with x along a and y in the plane of a and b. e is for a held strain, and d for a free crystal. Both change sign in the inverted crystal.", "The remaining notes are on the crystal's structure and ground state.", "The gap in r²SCAN+rVV10 is typically 20 to 30% too narrow, by our tests.", "r²SCAN+rVV10 can choose the wrong magnetic order, or give one to a crystal that really has none."], "caution": "Some of these results are doubtful; see the notes after them.", "values": {"largest_longitudinal_e_C_per_m2": null, "largest_longitudinal_d_pC_per_N": null, "largest_shear_d_pC_per_N": null, "size_of_hydrostatic_d_pC_per_N": null, "largest_longitudinal_g_mV_m_per_N": null, "largest_thickness_coupling_k2_percent": null, "largest_shear_thickness_coupling_k2_percent": null, "largest_clamped_film_e31f_C_per_m2": null, "largest_harvesting_figure_GPa": null, "e_C_per_m2": null, "d_pC_per_N": null}, "structure": {"cell": {"a": 9.603, "c": 20.414}, "sites": [["Gd", "6c", 0, 0, 0.2322], ["H", "18f", 0.0282, 0.835, 0.6447], ["H", "18f", 0.0707, 0.5646, 0.7907], ["H", "18f", 0.0868, 0.8424, 0.8704], ["C", "9d", 0.4648, 0, 0], ["C", "18f", 0.0221, 0.3785, 0.0604], ["O", "18f", 0.0133, 0.8317, 0.151], ["O", "18f", 0.0377, 0.2702, 0.7613], ["O", "18f", 0.058, 0.4903, 0.2641], ["O", "18f", 0.0541, 0.856, 0.3193]], "relaxed_in": "r²SCAN+rVV10", "starting_structure": "a measured one from the Crystallography Open Database"}, "ground_state": {"method": "r²SCAN+rVV10", "program": "dft", "energy_above_hull_meV_per_atom": 65, "magnetic_order": "ferromagnetic", "kind_of_order_is_decided_in_this_method": false}, "notes_on_the_results": {"notes": ["The numbers that follow are only as calculated, and are too unsure to count as results. A small error in the forces would change the coefficients e by more than a quarter, mostly through the vibration at 52 cm⁻¹. That vibration's kinetic energy is 89% O.", "Piezoelectric stress coefficients, with x along a and y in the plane of a and b: e₁₁ = −0.07 and e₁₄ = −0.03 C/m². Strain coefficients, for a free crystal, as calculated but too unsure to count: d₁₁ = −3.4 and d₁₄ = −3.4 pC/N.", "Elastic constants, with the atoms free and no field: C₁₁ = 70.3, C₁₂ = 38.7, C₁₃ = 31.9, C₃₃ = 45.5, C₄₄ = 28.4 and C₁₄ = −10.3 GPa.", "The longitudinal e is largest in size along a, at −0.07 C/m². Of that, −0.08 comes from the electrons with the atoms held, and +0.01 from the atoms' shifts.", "A plate's most nearly longitudinal thickness vibration has a coupling k² of up to 0.2%, with the plate's normal along a. Along it, the static permittivity with the cell held is 5.0, and the stiffness against stretching is 70 GPa. A shear thickness vibration's k² is too unsure to count as a result, since a small error in the forces would change it by more than a quarter.", "In a film that its substrate holds in the plane, the transverse coefficient e₃₁,f, which is the charge on its faces for a stretch in the plane, is up to 0.13 C/m² in size, with the film's normal along a. With that normal, e₃₁,f is +0.13 C/m² for a stretch along (x, y, z) = (0.00, 0.93, −0.38), against +0.02 for one across that. Of the +0.13, +0.12 comes from the electrons with the atoms held, and +0.01 from the atoms' shifts. The harvesting figure e₃₁,f²/ε is up to 0.36 GPa, with the normal along a, where the film's relative permittivity is 5.0.", "The strain coefficients d are too unsure to count one by one, since together they would change by more than a quarter with C₁₁, C₂₂, … C₆₆ each 1 GPa stiffer and the vibrations stiffer by their likely error. Most of that change comes from the vibrations, the lowest of which is at 52 cm⁻¹. So stiffened, the largest longitudinal d would be 2.2 pC/N, a plate's largest voltage coefficient g would be 49.0 mV m/N and the largest shear coefficient would be 4.7 pC/N. The crystal isn't polar, so an equal pressure on all sides gives no polarisation.", "No total e here reaches 0.1 C/m², and two programs' values can differ by 0.02 C/m², so e and the figures that follow from it are rough.", "Those oversensitive figures came out as follows: the shear k² 1.1%, the largest longitudinal d 3.4 pC/N, a plate's largest g 74.9 mV m/N and the largest shear coefficient 7.2 pC/N.", "For comparison, the crystal was relaxed again and calculated wholly in PBEsol, without dispersion forces. Its volume there is 0.3% smaller. Its gap on the k-mesh is then 3.16 eV. That gives a largest longitudinal e of 0.05 C/m² and d of 2.2 pC/N. That relaxation, and any run in PBEsol with phonons or Berry phases, count in this record's times, but not in its values.", "The remaining notes are on the crystal's structure and ground state.", "The magnetic order is undecided, since the lowest states are too close to rank with confidence.", "The gap depends on the order: in r²SCAN+rVV10 and on the same k-points, another state, with opposed spins and no net moment, has a gap that is 0.06 eV wider."]}, "run_times": {"this_property": ["r²SCAN+rVV10 finite-difference Γ-point phonons with their ground state (53 atoms, 3×3×3 k-mesh, spin-polarised): 52 min on 16 vCPUs (Intel Xeon).", "r²SCAN+rVV10 single point with Berry-phase polarisation, 59 runs (53 atoms, 3×3×3 k-mesh, spin-polarised): 23 s to 1.7 min each on 16 vCPUs, summing to 47 min.", "HSE06 single point (53 atoms, 9 k-points, spin-polarised): 83 s on 16 vCPUs (Intel Xeon).", "HSE06 DFPT permittivity and Born charges with their ground state (53 atoms, 9 k-points, further k-points of its own for the field's response, spin-polarised): 6.3 min on 32 vCPUs (Intel Xeon).", "PBEsol single point (53 atoms, 3×3×3 k-mesh, spin-polarised): 57 s on 4 vCPUs (Intel Xeon).", "PBEsol relaxation, 2 runs (53 atoms, spin-polarised): 41 s (80 k-points, 2 steps) and 59 s (3×3×3 k-mesh, 12 steps) on 16 vCPUs (Intel Xeon).", "PBEsol single point with band energies, 3 runs (53 atoms, 80 k-points, spin-polarised): from 34 s (bands at 6 k-points) to 74 s (bands at 32 k-points) on 16 vCPUs (Intel Xeon), summing to 2.8 min.", "PBEsol DFPT Γ-point phonons, permittivity and Born charges with their ground state (53 atoms, 3×3×3 k-mesh, further k-points of its own for the field's response, spin-polarised): 3.9 min on 16 vCPUs (AMD EPYC).", "PBEsol single point with Berry-phase polarisation (53 atoms, 3×3×3 k-mesh, spin-polarised): 74 s on 4 vCPUs (Intel Xeon).", "PBEsol single point with Berry-phase polarisation, 4 runs (53 atoms, 3×3×3 k-mesh, spin-polarised): 21 to 31 s each on 16 vCPUs (Intel Xeon), summing to 1.8 min.", "Together these used 33 vCPU-hours."]}}